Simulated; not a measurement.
{"formula": "HgGaAlS4", "space_group": "I-4", "property": "spin–orbit splittings at the band edges", "method": {"name": "r²SCAN with spin–orbit coupling", "program": "dft", "known_error": "In our tests on 11 semiconductors with no atom heavier than tellurium, r²SCAN's split-off energies were typically 5% under the measured ones (in Carrier and Wei, arXiv:cond-mat/0403409), while its gaps are usually too narrow, and its spin splittings have had only one test against measurement (Sakano et al., arXiv:1205.3005)."}, "notes": ["The bands, and so the gap, were made self-consistent with spin–orbit coupling, with no atom moved.", "The remaining notes are on the crystal's structure and ground state.", "The gap in r²SCAN is typically 20 to 30% too narrow, by our tests."], "structure": {"cell": {"a": 5.591, "c": 10.209}, "sites": [["Hg", "2a", 0, 0, 0], ["Ga", "2b", 0, 0, 0.5], ["Al", "2c", 0, 0.5, 0.25], ["S", "8g", 0.2237, 0.2333, 0.3629]], "relaxed_in": "r²SCAN", "starting_structure": "a calculated one from the Open Quantum Materials Database"}, "values": {"r²SCAN_gap_without_the_coupling_eV": 2.24, "r²SCAN_gap_with_the_coupling_eV": 2.22, "valence_top_at": "Γ", "conduction_bottom_at": "Γ", "valence_spin_splitting_meV": 0, "valence_spin_splitting_coefficient_α_eV_Å": 0.15, "conduction_spin_splitting_meV": 0, "conduction_spin_splitting_coefficient_α_eV_Å": 0.05}, "ground_state": {"method": "r²SCAN", "program": "dft", "energy_above_hull_meV_per_atom": 1, "magnetic_order": "none"}, "notes_on_the_results": {"notes": ["Without the coupling, the valence edge at Γ has three levels within 135 meV. With it, the second pair of levels there lies 25 meV lower than the first, and the third 160 meV lower. The closest fit to one threefold level has a split-off energy of 51 meV. That doesn't count as a value, since unrelated levels can fit an energy so far under their spread by chance.", "Without the coupling, the conduction edge isn't a threefold level that lies clear of the other bands, so it gets no split-off energy.", "Spins at the valence edge: the band's two branches lie within 1 meV of each other. Near Γ they part by 2αk, with a linear coefficient α of 0.15 eV Å across [0 0 1] and next to nothing along it. The two branches carry next to no spin.", "Spins at the conduction edge: the band's two branches lie within 1 meV of each other. Near Γ they part by 2αk, with a linear coefficient α of 0.05 eV Å across [0 0 1] and next to nothing along it. The spins turn the opposite way to k as k goes round the point, in Dresselhaus's pattern. Their component along any one axis makes up at most 50% of their squared length, with each direction of k weighted by its splitting squared. Rashba's pattern makes up 0% of the spins' squared length, with the same weights."]}, "run_times": {"this_property": ["r²SCAN+SOC single point with band energies (7 atoms, 4×4×4 k-mesh, with a search for the band edges over many further k-points): 12 s on 16 vCPUs (Intel Xeon)."]}}